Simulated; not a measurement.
{"series": "on bare Al(111): first TiL₄ dissociates at its bond to L; and in this step the fragment gives L to the face", "what_changes": "the ligand L", "about": "These values are gathered from the members' own records, and the series may have further members that aren't given here. A pair of members is compared in the methods that have both. The methods disagree on it if two put it in opposite orders, each by more than any stated margin, and it's otherwise too close to tell if one is within that margin. Signs are counted likewise. A percentage is null where the mean size is within the margin. Agreement between methods doesn't show that they're right.", "quantities": [{"quantity": "the barrier from the lowest earlier minimum on the surface to the saddle, in eV", "methods_and_checks": ["Plane-wave PAW DFT on slabs in the DFT code, with no zero-point terms. A learned potential proposed the structures, r²SCAN+rVV10 converged them, and any other method is a single point on those. This sort of step hasn't been checked against measurements. Where 17 of our saddles' energies from the gas were set against experiments, mostly for small molecules on silicon and metals, r²SCAN+rVV10 was off by 0.38 eV on average (70% of their mean size), and too low in 16. On the same structures the error was 0.30 eV (55%) in rev-vdW-DF2, 0.28 eV (51%) in RPBE. RPBE has no dispersion term, so can put a state that dispersion binds, as it does a large adsorbed molecule, far too high. The methods' agreement is therefore also counted without it."], "members": [{"member": "Cl", "note": "Its own record lists a doubt.", "r²SCAN+rVV10": 0.52, "rev-vdW-DF2": 0.52, "RPBE": 0.48}, {"member": "NMe₂", "note": "Its own record lists a doubt.", "r²SCAN+rVV10": 0.86, "rev-vdW-DF2": 0.7, "RPBE": 0.7}], "agreement": {"margin": 0.03, "all methods but RPBE": {"on_each_member's_sign": {"agree": 2, "disagree": 0}, "on_each_pair's_order": {"agree": 1, "disagree": 0}}, "all methods": {"on_each_member's_sign": {"agree": 2, "disagree": 0}, "on_each_pair's_order": {"agree": 1, "disagree": 0}}, "rev-vdW-DF2 against r²SCAN+rVV10": {"on_each_member's_sign": {"agree": 2, "disagree": 0}, "on_each_pair's_order": {"agree": 1, "disagree": 0}, "mean_difference": -0.08, "mean_absolute_difference_as_percent_of_the_mean_size": 11.6, "mean_absolute_difference_in_changes_between_members_as_percent_of_their_mean_size": 47.1}, "RPBE against r²SCAN+rVV10": {"on_each_member's_sign": {"agree": 2, "disagree": 0}, "on_each_pair's_order": {"agree": 1, "disagree": 0}, "mean_difference": -0.1, "mean_absolute_difference_as_percent_of_the_mean_size": 14.5, "mean_absolute_difference_in_changes_between_members_as_percent_of_their_mean_size": 35.3}}}, {"quantity": "the largest rise on the whole way from the reactants to the products, any desorption included, in eV", "methods_and_checks": ["Plane-wave PAW DFT on slabs in the DFT code, with no zero-point terms. A learned potential proposed the structures, r²SCAN+rVV10 converged them, and any other method is a single point on those. This sort of step hasn't been checked against measurements. Where 17 of our saddles' energies from the gas were set against experiments, mostly for small molecules on silicon and metals, r²SCAN+rVV10 was off by 0.38 eV on average (70% of their mean size), and too low in 16. On the same structures the error was 0.30 eV (55%) in rev-vdW-DF2, 0.28 eV (51%) in RPBE. RPBE has no dispersion term, so can put a state that dispersion binds, as it does a large adsorbed molecule, far too high. The methods' agreement is therefore also counted without it."], "members": [{"member": "Cl", "note": "Its own record lists a doubt.", "r²SCAN+rVV10": 0.52, "rev-vdW-DF2": 0.52, "RPBE": 0.48}, {"member": "NMe₂", "note": "Its own record lists a doubt.", "r²SCAN+rVV10": 0.86, "rev-vdW-DF2": 0.7, "RPBE": 0.7}], "agreement": {"margin": 0.03, "all methods but RPBE": {"on_each_member's_sign": {"agree": 2, "disagree": 0}, "on_each_pair's_order": {"agree": 1, "disagree": 0}}, "all methods": {"on_each_member's_sign": {"agree": 2, "disagree": 0}, "on_each_pair's_order": {"agree": 1, "disagree": 0}}, "rev-vdW-DF2 against r²SCAN+rVV10": {"on_each_member's_sign": {"agree": 2, "disagree": 0}, "on_each_pair's_order": {"agree": 1, "disagree": 0}, "mean_difference": -0.08, "mean_absolute_difference_as_percent_of_the_mean_size": 11.6, "mean_absolute_difference_in_changes_between_members_as_percent_of_their_mean_size": 47.1}, "RPBE against r²SCAN+rVV10": {"on_each_member's_sign": {"agree": 2, "disagree": 0}, "on_each_pair's_order": {"agree": 1, "disagree": 0}, "mean_difference": -0.1, "mean_absolute_difference_as_percent_of_the_mean_size": 14.5, "mean_absolute_difference_in_changes_between_members_as_percent_of_their_mean_size": 35.3}}}, {"quantity": "the reaction energy, in eV", "methods_and_checks": ["Plane-wave PAW DFT on slabs in the DFT code, with no zero-point terms. A learned potential proposed the structures, r²SCAN+rVV10 converged them, and any other method is a single point on those. This sort of step hasn't been checked against measurements. Where 17 of our saddles' energies from the gas were set against experiments, mostly for small molecules on silicon and metals, r²SCAN+rVV10 was off by 0.38 eV on average (70% of their mean size), and too low in 16. On the same structures the error was 0.30 eV (55%) in rev-vdW-DF2, 0.28 eV (51%) in RPBE. RPBE has no dispersion term, so can put a state that dispersion binds, as it does a large adsorbed molecule, far too high. The methods' agreement is therefore also counted without it."], "members": [{"member": "Cl", "note": "Its own record lists a doubt.", "r²SCAN+rVV10": 0.47, "rev-vdW-DF2": 0.52, "RPBE": 0.4}, {"member": "NMe₂", "note": "Its own record lists a doubt.", "r²SCAN+rVV10": 0.69, "rev-vdW-DF2": 0.59, "RPBE": 0.51}], "agreement": {"margin": 0.03, "all methods but RPBE": {"on_each_member's_sign": {"agree": 2, "disagree": 0}, "on_each_pair's_order": {"agree": 1, "disagree": 0}}, "all methods": {"on_each_member's_sign": {"agree": 2, "disagree": 0}, "on_each_pair's_order": {"agree": 1, "disagree": 0}}, "rev-vdW-DF2 against r²SCAN+rVV10": {"on_each_member's_sign": {"agree": 2, "disagree": 0}, "on_each_pair's_order": {"agree": 1, "disagree": 0}, "mean_difference": -0.025, "mean_absolute_difference_as_percent_of_the_mean_size": 12.9, "mean_absolute_difference_in_changes_between_members_as_percent_of_their_mean_size": 68.2}, "RPBE against r²SCAN+rVV10": {"on_each_member's_sign": {"agree": 2, "disagree": 0}, "on_each_pair's_order": {"agree": 1, "disagree": 0}, "mean_difference": -0.125, "mean_absolute_difference_as_percent_of_the_mean_size": 21.6, "mean_absolute_difference_in_changes_between_members_as_percent_of_their_mean_size": 50.0}}}]}